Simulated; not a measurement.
{"formula": "CsK(ClO4)2", "space_group": "R-3m", "property": "relaxed structure and formation energy", "method": {"name": "r²SCAN", "program": "dft", "known_error": "On oxides and halides in our tests, it missed measured formation enthalpies by 0.07 eV per atom and volumes by 1% on average. Its competing phases and elements may have used one too. Put on one zero, their energies agreed within 0.13 meV per atom in nine of ten, but about one magnetic run in fifty ended in another state."}, "notes": ["A learned potential took the relaxation's first steps, and DFT finished it. No distortion of lower symmetry was looked for, except any that an order of spins or orbitals brings, so the crystal may be unstable against one.", "The hull is built from a list of measured and predicted phases of these elements, in the same method. Most of those were relaxed by a learned potential and then loosely by DFT, which in a few left the potential's cell as it was.", "A label such as O1 counts that element's sites, in the structure's order.", "The formation energy is relative to bcc Cs, bcc K, Cl₂ molecules and O₂ molecules.", "Our list of phases has no other structure of this formula, so none was compared.", "The gap in r²SCAN is typically 20 to 30% too narrow, by our tests."], "structure": {"cell": {"a": 5.724, "c": 21.769}, "sites": [["Cs", "3a", 0, 0, 0], ["K", "3b", 0, 0, 0.5], ["Cl", "6c", 0, 0, 0.2342], ["O", "6c", 0, 0, 0.1678], ["O", "18h", 0.1377, 0.8623, 0.2569]], "relaxed_in": "r²SCAN", "before_relaxation": {"source": "a calculated one from the Materials Project", "space_group": "R-3m", "cell": {"a": 5.903, "c": 22.09}, "sites": [["Cs", "3a", 0, 0, 0], ["K", "3b", 0, 0, 0.5], ["Cl", "6c", 0, 0, 0.234], ["O", "6c", 0, 0, 0.1681], ["O", "18h", 0.1348, 0.8652, 0.2567]]}}, "values": {"formation_energy_eV_per_atom": -0.745, "energy_above_hull_meV_per_atom": 21, "cohesive_energy_eV_per_atom": 2.98, "band_gap_eV": 6.68, "gap_is_direct": false, "least_direct_gap_eV": 6.69, "density_g_per_cm3": 2.99, "volume_Å3_per_atom": 17.16, "magnetic_order": "none", "dimensions_of_bonding": 3, "is_polar": false, "nearest_neighbours_Å": {"Cl–O": 1.45, "K–O": 2.76, "Cs–O": 3.32}, "neighbours": {"Cs": "14 O (12 at 3.32 and 2 at 3.65 Å)", "K": "12 O (6 at 2.76 and 6 at 3.30 Å)", "Cl": "4 O at 1.45 Å", "O1": "1 Cl at 1.45 Å, 3 K at 3.30 Å and 1 Cs at 3.65 Å", "O2": "1 Cl at 1.45 Å, 1 K at 2.76 Å and 2 Cs at 3.32 Å"}, "shortest_distances_of_other_pairs_Å": {"K–Cl": 3.62, "Cs–Cl": 3.95}, "lowest_mixture_of_other_formulas": [{"formula": "O2", "space_group": "C2/m", "share_of_atoms": 0.667, "formation_energy_eV_per_atom": -0.028, "structure_is_from": "the Materials Project"}, {"formula": "CsCl", "space_group": "Pm-3m", "share_of_atoms": 0.167, "formation_energy_eV_per_atom": -2.248, "structure_is_from": "the Materials Project"}, {"formula": "KCl", "space_group": "Fm-3m", "share_of_atoms": 0.167, "formation_energy_eV_per_atom": -2.238, "structure_is_from": "the Materials Project"}], "energy_above_that_mixture_meV_per_atom": 21}, "notes_on_the_results": {"notes": ["The relaxed crystal is itself among the listed phases, one from the Materials Project, and the Materials Project or the COD lists a sample in its space group.", "No moments survive from a start with parallel spins.", "The band gap is indirect, from a point near k = (0.14, 0, 0) to Γ. At their nearest, the two edges' k-points lie 0.18 Å⁻¹ apart. The least direct gap lies at Γ. Here k is in the reciprocal axes of the conventional cell."]}, "run_times": {"relaxation_and_ground_state": ["r²SCAN single point, 2 runs (12 atoms): 7 s (196 k-points) and 11 s (4×4×4 k-mesh, spin-polarised) on 4 vCPUs.", "r²SCAN relaxation (12 atoms, 4×4×4 k-mesh, 7 steps): 4 s on one H100 GPU.", "r²SCAN single point with band energies, 2 runs (12 atoms, 4×4×4 k-mesh): 8 s (bands at 14 k-points) and 18 s (bands at 49 k-points) on 4 vCPUs (Intel Xeon).", "Together these used 2.9 vCPU-minutes and 4 s of an H100."]}}